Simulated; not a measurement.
{"formula": "Ba2CaIrO6", "space_group": "Fm-3m", "property": "dielectric response", "method": {"name": "PBEsol+U (U = 2.5 eV on Ir) perturbation theory, at 0 K, in its magnetic order and averaged over that order's domains", "program": "dft", "known_error": "In our tests of PBEsol on magnetic insulators, nearly all with a U, the electronic permittivity was typically 17% above the measured one (17 crystals, whose mean errors ran from 5 to 40%), and the static one typically 15% off, mostly too high, and at worst by about 43% (19, many measured at room temperature), but no tested crystal had a moment on a 4d or 5d metal."}, "notes": ["The indices and the reflectance, at normal incidence, hold well below the gap and above the vibrations, and the polarisability is by Clausius and Mossotti's relation.", "Tensors have x along a and y in the plane of a and b, and a Born tensor is that of the atom at its site's listed position, with a row for each direction of the field.", "The listed frequencies are harmonic, at Γ and transverse, with each degenerate set given once, and a negative one is imaginary. Stability away from Γ wasn't calculated.", "The values leave out spin–orbit coupling.", "The remaining notes are on the crystal's structure and ground state.", "The magnetic orders were compared without spin–orbit coupling, which is strong on Ir, and can change which is lowest.", "r²SCAN can choose the wrong magnetic order, or give one to a crystal that really has none."], "caution": "Some of these results are doubtful; see the notes after them.", "structure": {"cell": {"a": 8.37}, "sites": [["Ba", "8c", 0.25, 0.25, 0.25], ["Ca", "4a", 0, 0, 0], ["Ir", "4b", 0.5, 0.5, 0.5], ["O", "24e", 0.2698, 0, 0]], "relaxed_in": "r²SCAN", "starting_structure": "a measured one from the Crystallography Open Database"}, "values": {"static_permittivity": null, "electronic_permittivity": 7.63, "ionic_permittivity": null, "refractive_index": 2.76, "principal_refractive_indices": [2.762, 2.762, 2.762], "birefringence": 0.0, "reflectance_below_the_gap": 0.219, "electronic_polarisability_Å3_per_formula_unit": 23.6, "static_permittivity_tensor": null, "electronic_permittivity_tensor": [[7.63, 0, 0], [0, 7.63, 0], [0, 0, 7.63]], "born_charges_e": [{"site": "Ba", "mean": 2.78}, {"site": "Ca", "mean": 3.73}, {"site": "Ir", "mean": 5.68}, {"site": "O", "mean": -2.5, "tensor": [[-3.95, 0, 0], [0, -1.77, 0], [0, 0, -1.77]]}], "infrared_active_frequencies_cm-1": [91, 271, 332, 626], "permittivity_that_each_adds": null, "other_optical_frequencies_cm-1": [-59, 92, 243, 351, 598, 771], "highest_polar_longitudinal_frequency_cm-1": 701}, "ground_state": {"method": "r²SCAN", "program": "dft", "energy_above_hull_meV_per_atom": 0, "magnetic_order": "antiferromagnetic"}, "notes_on_the_results": {"notes": ["Perturbation theory here doesn't take r²SCAN with spin, so the crystal was relaxed again in PBEsol+U, with a U of 2.5 eV on Ir. These results are for that crystal, and the structure that is given is the one from which it began. The new cell is 2.2% smaller, and its gap on the k-mesh is 0.32 eV.", "The static permittivity is too unsure to count as a result. A vibration at Γ is imaginary, at 59i cm⁻¹, so in PBEsol+U the crystal would distort, unless zero-point motion or heat holds it. The ions' response holds only at a minimum. Moving the atoms along the vibration at 59i cm⁻¹ would lower the space group to I4/m, R-3 or C2/m, or further, depending on how its components are combined. As calculated, the static permittivity would be 26.8.", "The lowest optical vibration's kinetic energy is 100% O, and the highest one's 100% O.", "With so narrow a gap the electronic permittivity can be far off.", "Whether it has a gap depends on its magnetic state, since it is a metal in at least one other that was tried.", "The structure's symmetry forbids piezoelectricity.", "A separate calculation in HSE06, on the structure that is given, gave a mean electronic permittivity of 4.88. HSE06 was usually the nearer to measurement in our tests on magnets, so this record's electronic permittivity and indices may be too high by more than its known error says. But with so narrow a gap HSE06's can be far off too.", "The remaining notes are on the crystal's structure and ground state.", "Without a U, the gap in r²SCAN of a compound with moments on an open d shell can be several times too narrow."]}, "run_times": {"this_property": ["PBEsol+U single point, 13 runs (20 atoms, spin-polarised): from 9 s (36 k-points) to 24 s (150 k-points) on 4 vCPUs (AMD EPYC), summing to 3.4 min.", "PBEsol+U single point (20 atoms, 256 k-points, spin-polarised): 34 s on 16 vCPUs (Intel Xeon).", "PBEsol+U search for the lowest filling of the orbitals, 2 runs (20 atoms, 8 k-points, spin-polarised, light settings): 3 to 7 s each on 4 vCPUs (AMD EPYC).", "PBEsol+U relaxation (20 atoms, 64 k-points, spin-polarised, 5 steps): 28 s on 16 vCPUs (AMD EPYC).", "PBEsol+U single point with band energies, 2 runs (20 atoms, 150 k-points, spin-polarised): 17 s (bands at 12 k-points) and 45 s (bands at 68 k-points) on 16 vCPUs (AMD EPYC).", "PBEsol+U DFPT Γ-point phonons, permittivity and Born charges with their ground state (20 atoms, 150 k-points, 600-point k-mesh for the field's response in a reduced basis, spin-polarised): 35 min on 16 vCPUs (AMD EPYC).", "Together these used 10 vCPU-hours."]}}